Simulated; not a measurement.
{"formula": "MnWMoO6", "space_group": "Pc", "property": "band gap and magnetic moments under pressure", "method": {"name": "r²SCAN+U (U = 1.7 eV on Mn, 3 eV on W and 2.7 eV on Mo), from cells of slightly less and more volume with the shape and atoms relaxed, at 0 K", "program": "dft", "known_error": "In our tests of r²SCAN on nine mostly stiff crystals without moments, the gap's dE/d ln V was on average 1.0 eV from the measured one and its dE/dP 7 meV per GPa, though a soft crystal's error per GPa can be many times that, and those tests say nothing of a magnet's slopes."}, "notes": ["The slopes leave out spin–orbit coupling, which can change them.", "The remaining notes are on the crystal's structure and ground state.", "The gap in r²SCAN+U may be too narrow, but a U on Mo or W can also open a gap in a crystal that is really a metal.", "r²SCAN+U can choose the wrong magnetic order, or give one to a crystal that really has none.", "With a U, an order of the d orbitals can distort a crystal far more than it really does."], "caution": "Some of these results are doubtful; see the notes after them.", "structure": {"cell": {"a": 4.728, "b": 4.742, "c": 10.371, "beta": 116.39}, "sites": [["Mn", "2a", 0, 0.2457, 0], ["W", "2a", 0.3311, 0.257, 0.3358], ["Mo", "2a", 0.6728, 0.2447, 0.6708], ["O", "2a", 0.0508, 0.0297, 0.8296], ["O", "2a", 0.3103, 0.4424, 0.4927], ["O", "2a", 0.3969, 0.0495, 0.1883], ["O", "2a", 0.62, 0.4601, 0.8256], ["O", "2a", 0.6877, 0.072, 0.4975], ["O", "2a", 0.9925, 0.4545, 0.1874]], "relaxed_in": "r²SCAN+U (U = 1.7 eV on Mn, 3 eV on W and 2.7 eV on Mo)", "starting_structure": "a calculated one from the Alexandria database"}, "values": {"gap_slope_with_pressure_meV_per_GPa": null, "gap_slope_with_log_volume_eV": null, "least_direct_gap_slope_with_log_volume_eV": 1.31, "log_moment_slope_with_log_volume": 0.29, "hydrostatic_bulk_modulus_GPa": 185}, "ground_state": {"method": "r²SCAN+U", "program": "dft", "energy_above_hull_meV_per_atom": 68, "band_gap_eV": 1.01, "band_gap_with_spin_orbit_eV": 1.0, "magnetic_order": "ferrimagnetic"}, "notes_on_the_results": {"notes": ["With 2% less and more volume (steps of 0.02 in ln V), and the shape and atoms relaxed, in the same magnetic order, the pressure changes by +3.86 and −3.52 GPa, which is a bulk modulus of 185 GPa. Each 1% of volume changes a by 0.37%, b by 0.39% and c by 0.24%, and the angles too.", "The r²SCAN+U gap changes by −102 meV when squeezed and by +92 meV when stretched. Those make no single slope, as the top of the valence bands moves to another k-point when squeezed. The squeezed side alone gives a dE/d ln V of 5.09 eV and the stretched side 4.60, and neither counts as a result.", "The least direct gap changes by −29 meV when squeezed and by +23 meV when stretched, so its dE/d ln V is 1.31 eV and its dE/dP is −7.1 meV per GPa.", "The integral of the spin density's size, which is 0.75 μB per atom, changes by −0.56% when squeezed and by +0.61% when stretched, so d ln m/d ln V is 0.29. The net moment doesn't change.", "The remaining notes are on the crystal's structure and ground state.", "The crystal's relaxation began in space group P4_2nm with 18 atoms in the primitive cell, and didn't keep that symmetry."]}, "run_times": {"this_property": ["r²SCAN+U relaxation in a fixed cell, 7 runs (18 atoms, 180 k-points, spin-polarised): from 20 s (1 step) to 1.9 min (7 steps) on 16 vCPUs (AMD EPYC), summing to 10 min.", "r²SCAN+U single point with band energies, 3 runs (18 atoms, 180 k-points, spin-polarised): from 26 s (bands at 59 k-points) to 39 s (bands at 60 k-points) on 16 vCPUs (AMD EPYC), summing to 98 s.", "Together these used 3.1 vCPU-hours."]}}